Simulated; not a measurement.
{"formula": "Na4Al3Ge3O12Br", "space_group": "P-43n", "property": "lattice thermal conductivity", "of": {"temperature_K": 300}, "method": {"name": "the phonons' Boltzmann equation with three-phonon, four-phonon and isotope scattering, and wave-like tunnelling between branches, on forces from r²SCAN", "program": "The DFT code, phono3py 4.13 and FourPhonon 1.3, with our own scripts for the force constants", "known_error": "In our test of r²SCAN near 300 K on 44 crystals that are bonded in three dimensions, it lay typically 13% above single crystals' measured values and 50% above polycrystals', and one in ten was off by a factor of 2."}, "notes": ["The conductivity is a mean over directions, for the perfect lattice as it is at 0 K, whether or not that survives to this temperature.", "The force constants were fitted to the forces in 32 randomly displaced supercells, with Born charges found by perturbation theory with r²SCAN.", "The strongest bonds set the cubic forces' share, which says little of a loosely held atom.", "The carriers' medians are weighted by the heat that each mode carries, and that of the free path needn't be the product of the other two. These medians follow whichever modes still carry the heat, so more scattering can raise them.", "Branches are counted from the lowest at each wavevector.", "The phonons' mesh has 125 wavevectors, and a listed mode's share of the heat is that of all its equivalent wavevectors together. The modes nearest Γ also stand for the longer waves that the mesh misses, so their shares, and those of the lowest frequencies, depend on the mesh.", "Tunnelling between branches is in the conductivity, and is left out of the shares of the heat and of the medians.", "Wavevectors q are in the reciprocal axes of the conventional cell.", "The remaining notes are on the crystal's structure and ground state.", "The gap in r²SCAN is typically 20 to 30% too narrow, by our tests."], "values": {"conductivity_W_per_m_K": 3.8, "isotopically_pure_conductivity_W_per_m_K": 3.8, "conductivity_in_100_nm_grains_W_per_m_K": 2.2, "frequency_below_which_heat_is_carried_in_100_nm_grains_cm-1": {"50%": 52, "90%": 154}, "percent_of_heat_by_the_lowest_three_branches_in_100_nm_grains": 52, "lattice_thermal_diffusivity_mm2_per_s": 2.0, "isochoric_heat_capacity_MJ_per_m3_K": 1.86, "heat_carriers": {"median_free_path_nm": 100, "median_speed_km_per_s": 2.5, "median_lifetime_ps": 33, "percent_of_heat_capacity_that_carries_half_the_heat": 0.41}, "frequency_below_which_heat_is_carried_cm-1": {"50%": 34, "90%": 109}, "percent_of_heat_by_frequency_cm-1": {"0 to 40": 60, "40 to 60": 16, "60 to 80": 9, "80 to 100": 4, "100 to 120": 2, "120 to 140": 2, "140 to 160": 2, "over 160": 5}, "percent_of_heat_by_branch": {"1": 34, "2": 28, "3": 10, "4": 4, "5": 0, "6": 0, "7 to 138": 23}, "modes_that_carry_the_most_heat": [{"branch": 1, "at": "q = (1/5, 1/5, 0)", "equivalent_wavevectors": 12, "frequency_cm-1": 26, "speed_km_per_s": 2.4, "lifetime_ps": 86, "percent_of_heat": 12.6}, {"branch": 1, "at": "q = (1/5, 0, 0)", "equivalent_wavevectors": 6, "frequency_cm-1": 23, "speed_km_per_s": 3.1, "lifetime_ps": 86, "percent_of_heat": 12.0}, {"branch": 2, "at": "q = (1/5, 0, 0)", "equivalent_wavevectors": 6, "frequency_cm-1": 23, "speed_km_per_s": 3.1, "lifetime_ps": 86, "percent_of_heat": 12.0}, {"branch": 2, "at": "q = (1/5, 1/5, 0)", "equivalent_wavevectors": 12, "frequency_cm-1": 32, "speed_km_per_s": 2.6, "lifetime_ps": 46, "percent_of_heat": 7.9}, {"branch": 3, "at": "q = (1/5, 0, 0)", "equivalent_wavevectors": 6, "frequency_cm-1": 38, "speed_km_per_s": 5.1, "lifetime_ps": 20, "percent_of_heat": 7.7}, {"branch": 1, "at": "q = (1/5, 1/5, 1/5)", "equivalent_wavevectors": 8, "frequency_cm-1": 34, "speed_km_per_s": 2.5, "lifetime_ps": 42, "percent_of_heat": 4.0}, {"branch": 2, "at": "q = (1/5, 1/5, 1/5)", "equivalent_wavevectors": 8, "frequency_cm-1": 34, "speed_km_per_s": 2.5, "lifetime_ps": 42, "percent_of_heat": 4.0}, {"branch": 4, "at": "q = (1/5, 1/5, 0)", "equivalent_wavevectors": 12, "frequency_cm-1": 56, "speed_km_per_s": 4.2, "lifetime_ps": 8.6, "percent_of_heat": 3.9}], "heat_capacity_weighted_anharmonic_linewidth_percent_of_frequency": 2.4, "cubic_forces_at_classical_thermal_displacements_percent_of_harmonic": 16, "four_phonon_percent_of_heat_carrying_phonons_scattering": 13, "tunnelling_percent_of_conductivity": 12}, "structure": {"cell": {"a": 9.091}, "sites": [["Na", "8e", 0.1807, 0.1807, 0.1807], ["Al", "6c", 0.25, 0.5, 0], ["Ge", "6d", 0.25, 0, 0.5], ["O", "24i", 0.0704, 0.3559, 0.6447], ["Br", "2a", 0, 0, 0]], "relaxed_in": "r²SCAN", "starting_structure": "a measured one from the Crystallography Open Database"}, "ground_state": {"method": "r²SCAN", "program": "dft", "energy_above_hull_meV_per_atom": 0, "magnetic_order": "none"}, "notes_on_the_results": {"notes": ["The conductivity would be 14% higher without four-phonon scattering, and unchanged in the relaxation-time approximation.", "Our own correction for the longest sound waves, which phono3py's mesh samples poorly, gives 20% of the conductivity.", "The grains' walls are taken to scatter every phonon. The conductivity in grains includes 0.46 W/(m K) of tunnelling, which was calculated again with the walls' scattering added to the modes' widths.", "Tunnelling isn't calculated again for the mean values without four-phonon scattering and with one isotope of each element, but is held at 0.46 W/(m K).", "By the fitted force constants, the lowest optical mode at Γ is 55 cm⁻¹, with 80% of its kinetic energy on Br and 16% on Na; and the lowest mode of the waves that double the cell, at M, is 43 cm⁻¹, with 54% of its kinetic energy on Br, 16% on Na, 14% on O and 13% on Ge. A mode can be low because its atoms are heavy, so these shares needn't show which atom is held most loosely.", "A separate calculation of its harmonic spectrum, by frozen waves, found no imaginary mode at its own wavevectors."]}, "run_times": {"this_property": ["Drawing of randomly displaced supercells: 3 s on 4 vCPUs (AMD EPYC).", "r²SCAN single point, 36 runs: from 9 s (138 atoms, 1 k-point) to 1.8 min (230 atoms, 4 k-points) on 16 vCPUs, summing to 16 min.", "r²SCAN DFPT permittivity and Born charges with their ground state (46 atoms, 3×3×3 k-mesh, further k-points of its own for the field's response): 31 s on 16 vCPUs (AMD EPYC).", "phono3py and FourPhonon, phonon Boltzmann transport with three-phonon scattering and randomly sampled four-phonon processes, after a fit of force constants to given forces (46 atoms, 125 three-phonon q-points): 3.8 min on 16 vCPUs (AMD EPYC).", "Together these used 5.5 vCPU-hours."]}}